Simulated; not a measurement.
{"formula": "Zr2Ni3Si", "space_group": "R-3m", "property": "electric field gradients and quadrupole couplings", "method": {"name": "r²SCAN", "program": "our DFT code", "known_error": "In our tests on 74 crystals, 83 quadrupole couplings of various elements lay typically 10% from the measured ones, and within 25% four times in five, though small ones can be far off."}, "notes": ["The gradients are for atoms at rest. Vzz is the tensor's principal value of largest size. A coupling is the size of eQVzz/h, for the isotope's tabulated quadrupole moment Q (Stone, IAEA, INDC(NDS)-0833, 2021).", "The gradient at Ni is less sure than the known error says. In our repeats of gradients over 0.3 × 10²¹ V/m² that passed our other checks, our DFT code's and VASP's sizes differed by over a quarter at 17 of 48 sites of Ni and 12 of 44 of Ir, against 4% of all others."], "caution": "Some of these results are doubtful; see the notes after them.", "values": {"sites": {"Zr": {"Vzz_1e21_V_per_m2": 1.08, "asymmetry": 0.0, "isotope": "91Zr", "quadrupole_coupling_size_MHz": 4.6, "highest_NQR_line_MHz": 1.38}, "Ni": {"Vzz_1e21_V_per_m2": -1.36, "asymmetry": 0.58, "Vzz_axis": "at 59° to its shortest bond (to Si)", "isotope": "61Ni", "quadrupole_coupling_size_MHz": 5.35, "highest_NQR_line_MHz": 2.82}, "Si": {"Vzz_1e21_V_per_m2": 0.4, "asymmetry": 0.0}}}, "structure": {"cell": {"a": 4.956, "c": 11.772}, "sites": [["Zr", "6c", 0, 0, 0.3767], ["Ni", "9d", 0.5, 0, 0.5], ["Si", "3a", 0, 0, 0]], "relaxed_in": "r²SCAN", "starting_structure": "a calculated one from the Alexandria database"}, "ground_state": {"method": "r²SCAN", "program": "our DFT code", "energy_above_hull_meV_per_atom": 78, "magnetic_order": "none"}, "notes_on_the_results": {"notes": ["By Löwdin's projections, Ni's d orbitals hold 8.79 electrons, and dxy + dx²−y² − (dxz + dyz)/2 − dz² is 0.00, with z along the axis of Vzz. These counts move charge from anions to cations, so they compare only between sites with like neighbours, and to about 0.03 electron. A positive imbalance makes Vzz more positive, but uneven p orbitals, which aren't counted, often outweigh it.", "At Zr and Si, a coarser mesh of k-points may change the gradient by up to a quarter, or by 0.04 × 10²¹ V/m² where it is small.", "The remaining notes are on the crystal's structure and ground state.", "Another structure of this formula, one from the Materials Project in space group P6_3/mmc, lies 26 meV per atom below the crystal."]}, "run_times": {"this_property": ["Our DFT code, r²SCAN single point with electric field gradients (6 atoms, 17×17×17 k-mesh): 23 s on 16 vCPUs (Intel Xeon).", "Our DFT code, r²SCAN single point with electric field gradients (6 atoms, 13×13×13 k-mesh): 34 s on 4 vCPUs (Intel Xeon).", "Our DFT code, r²SCAN single point (6 atoms, 10×10×10 k-mesh): 29 s on 4 vCPUs (Intel Xeon).", "Together these used 10 vCPU-minutes."]}}